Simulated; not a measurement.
{"formula": "Ba2Fe2P2N", "space_group": "C2/m", "property": "refractive index and optical absorption", "method": {"name": "r²SCAN by independent particles, moved to HSE06's gap, without excitons, local fields, phonons or spin–orbit coupling", "program": "dft", "known_error": "We have no test on magnets, and in our tests on 54 other crystals with direct gaps over 1.2 eV, it missed the refractive index measured below the gap by 3% on average."}, "notes": ["HSE06 can open a false gap in a magnetic chalcogenide, pnictide or intermetallic compound of V, Cr, Fe, Co or Ni that is really a metal, or make a real gap far too wide: in one of our tests three times the measured one.", "The onsets share the error of HSE06's gap. In our tests on 44 magnetic insulators of 3d metals, HSE06 missed the measured gap, mostly an edge of absorption, by 0.7 eV on average, and was usually too wide.", "The remaining notes are on the crystal's structure and ground state.", "r²SCAN's large moments can open a gap in a chalcogenide or pnictide of Fe, Co or Ni that is really a metal, as FeSe is, though a real gap may also be over twice as wide.", "r²SCAN can choose the wrong magnetic order, or give one to a crystal that really has none."], "caution": "Some of these results are doubtful; see the notes after them.", "structure": {"cell": {"a": 11.454, "b": 3.992, "c": 7.459, "beta": 122.07}, "sites": [["Ba", "4i", 0.447, 0, 0.6922], ["Fe", "4i", 0.1799, 0, 0.0649], ["P", "4i", 0.2002, 0, 0.7648], ["N", "2a", 0, 0, 0]], "relaxed_in": "r²SCAN", "starting_structure": "a calculated one from the Alexandria database"}, "values": {"refractive_index_at_long_wavelengths": 3.46, "electronic_permittivity": 12.0, "refractive_index_at_589_nm": 3.8, "refractive_index_at_589_nm_by_polarisation": {"at 17° from c": 2.98, "along b": 4.22, "at 15° from a": 4.11}, "birefringence_at_long_wavelengths": 0.551, "birefringence_at_589_nm": 1.242, "abbe_number": null, "onset_of_direct_absorption_at_1_per_μm_eV": 1.32, "onset_above_band_gap_eV": 0.17, "onset_of_direct_absorption_at_10_per_μm_eV": 1.65, "direct_absorption_at_589_nm_per_μm": 33, "efficiency_of_an_ideal_solar_cell_0.5_μm_thick_by_direct_absorption_percent": 27.8}, "ground_state": {"method": "r²SCAN", "program": "dft", "energy_above_hull_meV_per_atom": 0, "magnetic_order": "antiferromagnetic"}, "notes_on_the_results": {"notes": ["Every transition is moved up by 0.75 eV, which makes the least direct gap 1.29 eV, as in HSE06. The band gap in HSE06 is 1.15 eV, and without phonons nothing is absorbed between the two.", "The transition across r²SCAN's least direct gap is weak: its Kane energy 2|p|²/m is 0.06 eV, as a mean over polarisations. The first transition at that point whose mean Kane energy is 1 eV or more lies 1.30 eV higher.", "Some polarisation reaches 1 per μm at 1.29 eV, and at 1.47 eV all of them do, a spread of 0.18 eV. The first polarisation lies perpendicular to the ab plane and the last at 22° from a, 67° apart.", "Up to 8 eV, the mean ε₂, smoothed by 0.1 eV, has peaks of 12 at 2.0 eV and 14 at 2.7 eV.", "Light of 589 nm lies above the direct gap, so the index there is the real part of a complex one, which we haven't tested and which can change fast with the wavelength. The mean index doesn't rise from 656 nm to 486, where it is 4.32 and 3.69, so it has no Abbe number.", "Sunlight (AM1.5G) offers 42.3 mA/cm² above the band gap of 1.15 eV, of which a film 500 nm thick on a mirror, with no reflection at its front, absorbs 35.3 by direct transitions. With only the radiative loss of a perfect absorber with that gap, a film's efficiency would be 27.8%. That is as uncertain as the absorption near the edge.", "The shift exceeds the gap that it corrects, so the strength of the absorption near the edge is uncertain. Where that absorption is strong, the index is uncertain too, even at long wavelengths. In a magnet one shift for all transitions is crude, and those within an ion's own shell, which colour many such crystals, are missing. Its magnetic order, with its orbitals, has less symmetry than the given structure, and so adds to any difference between polarisations. Domains, or warmth, would average that part out.", "The remaining notes are on the crystal's structure and ground state.", "In its magnetic order, a distortion shifts atoms by up to 0.03 Å, which is averaged out in the structure that is given."]}, "run_times": {"this_property": ["HSE06 single point with band energies (28 atoms, 18 k-points, bands at 8 k-points, spin-polarised): 69 s on 32 vCPUs (AMD EPYC).", "r²SCAN single point with independent-particle optics (28 atoms, 72 k-points, 36-point k-mesh for the optics, 324 bands, k·p interpolation between the k-points, spin-polarised): 2.5 min on 16 vCPUs (AMD EPYC).", "r²SCAN single point with independent-particle optics (28 atoms, 72 k-points, 1 k-point for the optics, 120 empty bands, spin-polarised): 86 s on 16 vCPUs (AMD EPYC).", "Together these used 1.7 vCPU-hours."]}}